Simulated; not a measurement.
{"material": "amorphous Si₂₅Te₅₀S₂₅", "nominal_atomic_percent": {"S": 25.0, "Si": 25.0, "Te": 50.0}, "how_its_cells_were_made": "A learned potential (a NEP) cooled 6 melts of about 100 atoms (starting temperature 1200 K) at 0.7 K/ps, under 0.3 GPa, and another, PET-MAD, annealed them. VASP, in r²SCAN+rVV10 without spin, then relaxed each glass's atoms and volume at 0 K. The melts were cooled under a load, which was chosen to bring six trial glasses near their measured densities. So fast a quench leaves more disorder than a real glass has, and the composition may really crystallise or unmix.", "cell": "Number 5 of 6. One cell's values scatter about the glass's.", "atoms_in_the_cell": {"S": 25, "Si": 25, "Te": 50}, "structure": {"method": "A learned potential's quench, last relaxed in r²SCAN+rVV10 by our DFT code.", "cubic_cell_side_angstrom": 14.98, "positions_angstrom": {"S": [[7.51, 10.5, 1.83], [12.98, 10.04, 3.07], [7.79, 3.32, 0.23], [1.39, 4.75, 9.3], [3.81, 6.33, 4.2], [1.94, 4.85, 2.0], [3.48, 7.96, 9.13], [6.12, 12.55, 4.31], [6.72, 12.56, 7.83], [13.4, 4.47, 14.06], [4.92, 3.26, 2.83], [6.27, 5.77, 13.24], [10.59, 4.83, 6.45], [13.46, 0.93, 13.05], [13.59, 7.46, 0.62], [12.1, 8.91, 6.25], [4.21, 3.66, 14.61], [13.52, 6.76, 4.3], [8.19, 10.14, 6.29], [6.48, 2.04, 12.52], [5.5, 0.86, 5.24], [4.62, 7.04, 0.88], [13.84, 5.95, 7.61], [10.76, 14.78, 0.42], [6.54, 9.31, 9.36]], "Si": [[5.95, 2.87, 4.67], [3.34, 0.75, 5.26], [4.53, 9.8, 8.74], [1.41, 8.48, 8.77], [9.59, 10.17, 2.24], [12.88, 9.46, 0.98], [12.14, 8.39, 4.17], [3.26, 4.34, 3.63], [9.02, 5.47, 7.81], [4.34, 5.75, 14.18], [8.68, 14.63, 14.72], [12.13, 5.98, 14.95], [2.99, 6.71, 2.25], [7.72, 12.36, 2.88], [0.17, 6.52, 9.24], [13.83, 7.6, 6.27], [2.56, 4.64, 11.1], [7.76, 10.75, 8.32], [14.05, 13.91, 13.48], [6.45, 11.37, 6.06], [8.17, 1.74, 13.81], [12.6, 3.05, 0.52], [10.38, 2.87, 7.22], [11.64, 1.35, 14.2], [6.2, 3.7, 13.84]], "Te": [[4.38, 9.99, 6.23], [4.45, 2.02, 8.92], [14.23, 13.29, 0.93], [0.96, 8.95, 6.33], [5.38, 4.4, 6.62], [8.85, 12.97, 12.86], [14.29, 1.65, 1.8], [10.17, 2.01, 12.31], [12.13, 1.12, 3.55], [3.57, 11.73, 9.99], [1.75, 2.49, 12.22], [3.38, 10.35, 13.77], [0.59, 10.3, 10.34], [5.96, 10.07, 13.02], [10.02, 5.1, 11.4], [12.24, 14.06, 10.11], [12.63, 1.87, 7.81], [13.78, 6.79, 11.3], [1.1, 12.42, 4.37], [10.72, 10.24, 0.0], [9.75, 10.86, 9.8], [3.52, 10.37, 2.92], [3.42, 14.24, 7.31], [11.22, 4.61, 1.9], [4.93, 4.35, 10.4], [8.58, 3.24, 8.96], [10.11, 12.21, 3.63], [1.46, 8.68, 2.38], [8.32, 2.96, 3.87], [14.33, 13.67, 6.16], [7.09, 14.47, 1.68], [13.03, 9.07, 9.95], [2.22, 3.04, 5.53], [2.08, 0.98, 9.95], [2.35, 6.51, 12.8], [1.12, 12.75, 8.19], [9.78, 7.18, 9.49], [3.66, 12.22, 0.75], [9.85, 7.87, 3.3], [2.79, 14.96, 14.25], [14.67, 10.76, 14.75], [7.15, 6.47, 6.44], [2.31, 14.61, 3.22], [11.76, 12.09, 8.27], [12.74, 12.21, 12.19], [10.4, 7.03, 13.45], [6.31, 12.54, 11.82], [9.45, 1.14, 5.55], [1.38, 13.62, 12.42], [13.27, 2.88, 5.36]]}}, "density": {"method": "The volume that VASP's r²SCAN+rVV10 gave after the learned potential's quench.", "known_error": "It was about 4% under the measured density in 32 chalcogenide glasses and films.", "g_per_cm3": 3.89}, "thermal_conductivity": {"method": "Calculated by the harmonic theory of Allen and Feldman, in r²SCAN+rVV10 without spin, by our plane-wave PAW DFT code. That relaxed the cell's atoms again at its volume, to 0.003 eV/Å, and found its force constants by perturbation theory, at 300 eV and Γ. They were interpolated to 4×4×4 wavevectors. The long-ranged forces of the Born charges are left out in this cell, where the filled and empty levels at that k-point, which may be a defect's, lie within 0.5 eV, and the levels there are smeared by 0.05 eV. A mode's diffusivity sums its couplings to the others by the heat flux, and we gave that sum's delta function a Gaussian's standard deviation of 0.46 meV, which is four spacings of the lower half of the modes. The modes have Bose–Einstein statistics, and the structure is frozen at every temperature. Anharmonicity, the long free paths of sound waves, any electrons' heat and a film's interfaces are left out.", "known_error": "It usually reads low, and it failed its check on changes. For about 35 chalcogenide glasses and films at room temperature, it gave a median of about 0.75 of the measured value, and 0.6 to 1.15 for eight in ten. Most bulk selenides read about 0.7, as did Ge₂Sb₂Te₅, the best-measured film, while one laboratory's films and two Te-rich glasses mostly read high. It followed the changes among bulk Ge–Ga–Se glasses, but among like tellurides it did worse than assuming none. Other temperatures are unchecked, and many such glasses soften or crystallise below 600 K.", "at_300_k_w_per_m_k": 0.115, "along_x_y_and_z_at_300_k_w_per_m_k": [0.11, 0.111, 0.124], "by_temperature_w_per_m_k": {"100 K": 0.104, "150 K": 0.11, "200 K": 0.113, "250 K": 0.114, "300 K": 0.115, "400 K": 0.116, "500 K": 0.117, "600 K": 0.117}}, "run_times": ["r²SCAN+rVV10 relaxation, perturbation theory and Allen–Feldman sums in our DFT code (100 atoms): 817 s on 16 vCPUs (AMD EPYC)."]}